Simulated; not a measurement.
{"formula": "AgCuGa2O4", "space_group": "P-6m2", "property": "elastic stiffness", "method": {"name": "r²SCAN, from the stresses under strains of about 1% with the atoms relaxed, at 0 K", "program": "dft", "known_error": "In our tests of r²SCAN on semiconductors and insulators without moments, the bulk modulus was typically 6% from the measured one (167 crystals), and the shear modulus 4%, mostly too high (57)."}, "notes": ["The constants are the independent ones, in Voigt's notation, with x along a and y in the plane of a and b.", "The first three moduli are a polycrystal's, as Hill's means of Reuss's and Voigt's bounds, and they give the sound speeds and the Debye temperature. The hydrostatic bulk modulus is a single crystal's, in the limit of zero pressure. The minimum conductivity is Cahill's estimate of what vibrations alone would carry in the same solid fully disordered, at high temperature, and isn't the crystal's.", "An elastically stable crystal can still have unstable vibrations.", "The remaining notes are on the crystal's structure and ground state.", "r²SCAN binds monovalent Cu in oxides too weakly against divalent Cu and the metal, by about 0.1 eV for each Cu atom in our test against measurement. So it makes Cu₂O unstable against CuO and Cu, though the real one is stable.", "r²SCAN puts Cu's and Ag's filled d levels too high, so such a compound's gap is typically 0.8 to 1.5 eV too narrow, and can close."], "caution": "Some of these results are doubtful; see the notes after them.", "values": {"bulk_modulus_GPa": 167, "shear_modulus_GPa": 54.3, "young_modulus_GPa": 147, "poisson_ratio": 0.35, "elastically_stable": true, "elastic_constants_GPa": {"C11": 260, "C12": 93.4, "C13": 91.8, "C33": 479, "C44": 18.8}, "density_g_per_cm3": 6.81, "hydrostatic_bulk_modulus_GPa": 161, "bulk_modulus_bounds_GPa": [161, 172], "shear_modulus_bounds_GPa": [36.4, 72.2], "universal_anisotropy_index": 5.0, "bulk_over_shear_modulus": 3.07, "young_moduli_along_x_y_z_GPa": [218, 218, 431], "linear_compressibilities_along_x_y_z_per_TPa": [2.54, 2.54, 1.11], "longitudinal_sound_speed_km_per_s": 5.93, "transverse_sound_speed_km_per_s": 2.82, "mean_sound_speed_km_per_s": 3.18, "debye_temperature_K": 420, "minimum_lattice_thermal_conductivity_W_per_m_K": 1.3}, "structure": {"cell": {"a": 2.976, "c": 11.923}, "sites": [["Ag", "1a", 0, 0, 0], ["Cu", "1d", "1/3", "2/3", 0.5], ["Ga", "2i", "2/3", "1/3", 0.2605], ["O", "2g", 0, 0, 0.1763], ["O", "2h", "1/3", "2/3", 0.3449]], "relaxed_in": "r²SCAN", "starting_structure": "a calculated one from the Open Quantum Materials Database"}, "ground_state": {"method": "r²SCAN", "program": "dft", "energy_above_hull_meV_per_atom": 31, "magnetic_order": "none"}, "notes_on_the_results": {"notes": ["The crystal is so anisotropic that its polycrystal's shear modulus, and what follows from that, is only a rough guide."]}, "run_times": {"this_property": ["r²SCAN relaxation in a fixed cell for the elastic constants, 3 runs (8 atoms, 784 k-points): from 16 s (2 steps) to 24 s (3 steps) on 4 vCPUs (AMD EPYC), summing to 63 s.", "r²SCAN relaxation in a fixed cell for the elastic constants, 2 runs (8 atoms, 784 k-points, 5 steps): 31 to 44 s each on 16 vCPUs (AMD EPYC).", "r²SCAN single point for the elastic constants (8 atoms, 784 k-points): 19 s on 4 vCPUs (AMD EPYC).", "Together these used 25 vCPU-minutes."]}}